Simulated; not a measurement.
{"material": "amorphous SiO₂/largely crystalline HfO₂ with an oxide layer of 75% Ge and 25% Ta", "family": "dipole layers between amorphous silica and largely crystalline hafnia", "design": {"dopant": "Ta", "codopant": "Ge", "share": 75}, "added_cations_1e14_per_cm2": {"Ge": 5.44, "Ta": 1.81}, "method": "Learned potentials made this structure. NEP89 quenched the two films, and PET-MAD relaxed them, and then, with every mass set to 25 u, melted the middle of the stack at 5000 K, held it at 3200 K for 4.5 ps, cooled it to 1400 K in 9 ps and then to 100 K, and relaxed it. r²SCAN at 500 eV (PAW, Γ point, dipole correction) then relaxed it for up to 12 steps, towards 0.12 eV/Å. Atoms tagged 0 stayed where the potentials put them, and those tagged 2 moved as one body. The undoped stacks' and crystalline oxides' values were calculated beforehand in the DFT code, with the same PAW files. A threshold shift is the vacuum step of a blank, which is the same stack with a layer of HfO₂, less this stack's.", "check_against_measurements": "This method missed its check: for six elements, differences between mean shifts were 0.32 V off, where 0.25 was allowed and predicting no change gives 0.44. That supports a large change's direction, and not its size. The other quantities are unchecked. No measured shift was compared for Ge.", "limits": "There is no silicon channel, gate metal or fixed charge, and the layer was put at the interface by hand. The potentials have no explicit long-range electrostatics. PET-MAD's energies favour large dipoles more than r²SCAN's do, so it probably exaggerates differences between layers. The slab's free faces can set its gap. The melt's height is fixed by an assumed volume for each oxide, which the added thickness mostly repeats.", "note": "This is one small glass. Its step scatters from glass to glass by 0.6 to 1.2 V, depending on the layer, so only the mean of many is a prediction. A state's shares are as the DFT code divides it among the atoms, and another division would give other shares.", "zero_of_the_shifts": "The blank only adds HfO₂ to HfO₂, which should shift nothing, yet its vacuum step lies 0.26 ± 0.05 V from that of the stack with no layer, for an unknown cause. So the zero of these shifts is unsure by about that much, and those from the blank were mostly more negative than the measured ones. This layer's mean shift is negative from the blank and positive from the stack with no layer, so the calculation doesn't show which way it moves a threshold.", "threshold_shift_of_all_cells_V": {"mean": -0.209, "standard_error": 0.072, "cells": 126, "mean_from_the_stack_with_no_layer": 0.06}, "r2SCAN": {"vacuum_step_hafnia_less_silica_eV": -1.643, "slab_gap_eV": 3.897, "highest_filled_state_shares": {"O": 0.93, "Si": 0.0, "Hf": 0.05, "Ge": 0.0, "Ta": 0.01}, "lowest_empty_state_shares": {"O": 0.5, "Si": 0.02, "Hf": 0.07, "Ge": 0.2, "Ta": 0.21}, "threshold_shift_V": 0.099, "largest_force_left_eV_per_angstrom": 0.092, "dopants": {"Ge": {"effective_coordination_number": 3.99, "oxygen_bond_angstrom": 1.753, "share_of_its_oxygens_on_Si": 0.45, "share_of_its_oxygens_on_Hf": 0.3}, "Ta": {"effective_coordination_number": 4.98, "oxygen_bond_angstrom": 1.936, "share_of_its_oxygens_on_Si": 0.3, "share_of_its_oxygens_on_Hf": 0.4}}, "Si_O_Si_bridges": 42, "oxygens_on_one_Si": 12, "O_O_bonds": 0}, "structure_from_the_learned_potentials": {"cell_angstrom": [10.5, 10.5, 30.0], "elements": "O Si Si Si O O O Si O O O O O O O Si O O Si Si O O Si O O Si O O Si O Si O Si O Si O O O Si O O O O O Si Si O O O Si O O O O Si O O Si O O O O O Si O Si O Si Si Si O O O O O Hf O Hf O O Hf Hf Hf Hf Hf O O O Hf O O O O Hf O Hf O O O O O O O O O O O O O Hf O Hf Hf O Hf Hf O O O O Hf Hf O O O Hf O O Hf O Hf Hf Hf O O O Hf O O O O Hf O O Ge Ta Ta O O Ge O O Ge O O O O O Ge Ge O O O O O O Ge O O", "tags": "1110101001101010110001001000111010000111111011110110101010000101001110101111211111112121212222212212122212221221222111112111222111222211221221211111111111111111111111111", "positions_angstrom": [[9.778, 5.593, 19.466], [7.092, 9.939, 10.477], [1.148, 8.711, 12.514], [6.634, 8.382, 7.745], [6.587, 1.381, 12.536], [3.826, 2.789, 9.06], [8.608, 0.021, 10.368], [9.465, 2.589, 8.512], [0.504, 2.255, 8.049], [10.318, 8.509, 13.425], [0.665, 8.39, 10.976], [0.215, 10.23, 8.006], [7.13, 8.968, 11.782], [9.564, 5.928, 6.325], [5.761, 0.377, 10.49], [0.152, 10.073, 6.371], [10.235, 3.951, 12.402], [6.437, 4.566, 12.003], [8.408, 1.641, 6.076], [4.251, 2.934, 7.52], [5.741, 6.997, 7.746], [4.358, 10.442, 12.794], [5.97, 5.375, 7.667], [7.142, 5.053, 6.604], [6.245, 6.762, 10.854], [5.689, 0.572, 6.338], [8.088, 7.968, 7.201], [10.138, 7.206, 8.636], [9.792, 1.039, 10.784], [2.36, 7.708, 12.887], [5.879, 5.211, 10.594], [8.391, 1.663, 7.71], [3.56, 3.365, 10.533], [6.766, 9.087, 9.187], [2.854, 0.858, 6.383], [1.548, 0.157, 5.711], [4.211, 0.313, 5.668], [0.818, 0.761, 10.211], [10.326, 7.169, 10.238], [4.454, 6.085, 13.012], [4.295, 4.816, 10.587], [8.783, 7.229, 10.641], [1.984, 3.574, 10.877], [4.683, 4.481, 7.221], [2.928, 6.328, 13.496], [3.071, 0.102, 13.778], [4.635, 6.094, 17.377], [9.331, 2.442, 10.102], [3.076, 2.492, 6.458], [5.622, 5.015, 13.366], [0.546, 5.792, 10.724], [6.43, 4.784, 9.103], [1.97, 5.151, 12.938], [9.149, 4.119, 8.116], [7.534, 7.412, 11.615], [2.651, 0.53, 7.994], [1.783, 10.181, 12.87], [9.586, 7.378, 7.102], [9.504, 0.503, 5.677], [8.792, 3.213, 5.677], [6.974, 1.133, 5.487], [4.2, 2.261, 11.534], [6.045, 9.573, 6.832], [5.169, 1.008, 11.85], [5.433, 1.809, 7.374], [8.686, 4.574, 6.622], [8.229, 2.418, 14.18], [7.22, 1.127, 13.993], [1.057, 4.626, 11.72], [1.196, 0.878, 8.627], [9.856, 1.178, 12.378], [10.424, 8.464, 6.205], [8.391, 2.808, 20.812], [2.974, 2.403, 18.97], [1.378, 2.575, 20.924], [8.325, 6.908, 18.822], [10.127, 1.278, 22.698], [3.199, 3.772, 20.437], [4.943, 7.99, 20.866], [6.936, 5.783, 19.797], [4.835, 1.466, 18.879], [10.293, 3.945, 20.431], [10.071, 9.281, 20.359], [6.629, 9.484, 20.353], [6.627, 5.057, 24.086], [1.771, 5.699, 17.501], [4.878, 9.009, 24.451], [4.901, 2.535, 20.911], [4.878, 7.641, 22.98], [3.112, 7.513, 19.111], [3.122, 3.806, 22.5], [6.626, 6.525, 22.692], [10.13, 3.806, 22.503], [10.126, 5.055, 24.089], [3.124, 1.277, 22.695], [8.572, 1.508, 19.065], [4.874, 3.76, 24.451], [1.379, 9.006, 24.452], [6.617, 8.183, 18.774], [10.126, 6.525, 22.696], [6.434, 5.655, 14.613], [1.378, 3.759, 24.463], [1.376, 0.948, 24.513], [8.376, 0.952, 24.512], [10.211, 10.074, 15.766], [8.373, 6.204, 24.51], [6.634, 3.804, 22.503], [4.878, 0.95, 24.505], [1.6, 5.041, 20.316], [4.877, 2.391, 22.979], [6.634, 9.054, 22.497], [1.323, 1.261, 19.19], [1.376, 7.64, 22.978], [1.375, 6.202, 24.51], [8.377, 7.642, 22.978], [1.175, 6.635, 19.122], [0.394, 2.303, 14.708], [10.13, 7.988, 18.714], [10.092, 0.177, 18.774], [1.263, 7.866, 20.842], [10.126, 10.302, 24.083], [3.095, 9.102, 20.36], [2.708, 10.14, 18.382], [4.604, 5.16, 20.36], [3.128, 6.526, 22.696], [6.629, 10.306, 24.082], [10.129, 9.055, 22.496], [4.268, 1.156, 16.897], [6.51, 3.895, 20.206], [8.393, 7.972, 20.752], [1.376, 2.393, 22.987], [8.378, 2.395, 22.985], [3.126, 10.302, 24.082], [8.382, 3.76, 24.462], [8.402, 0.031, 20.607], [2.887, 6.395, 15.098], [3.125, 5.055, 24.087], [6.63, 1.277, 22.693], [6.731, 0.667, 18.84], [4.878, 6.202, 24.513], [8.38, 9.009, 24.453], [5.084, 6.727, 19.186], [3.126, 9.054, 22.495], [4.716, 10.39, 20.24], [3.22, 5.511, 16.563], [4.625, 2.567, 15.351], [7.959, 3.915, 16.664], [3.497, 3.816, 16.212], [6.001, 1.196, 15.016], [10.368, 1.294, 16.034], [8.962, 4.793, 15.13], [7.884, 3.456, 18.544], [2.818, 0.168, 16.699], [3.214, 1.598, 14.408], [1.424, 10.357, 20.611], [5.442, 3.282, 18.668], [8.577, 7.736, 15.478], [7.999, 10.22, 14.137], [8.094, 6.245, 14.646], [9.248, 9.133, 14.645], [2.927, 9.735, 15.222], [8.977, 2.027, 16.823], [1.405, 1.271, 16.939], [8.079, 6.795, 12.989], [10.387, 2.69, 18.929], [4.934, 3.642, 13.854], [9.794, 2.611, 13.392], [7.869, 5.724, 17.243], [6.301, 3.436, 16.176]]}, "structure_after_r2SCAN": {"cell_angstrom": [10.5, 10.5, 30.0], "elements": "O Si Si Si O O O Si O O O O O O O Si O O Si Si O O Si O O Si O O Si O Si O Si O Si O O O Si O O O O O Si Si O O O Si O O O O Si O O Si O O O O O Si O Si O Si Si Si O O O O O Hf O Hf O O Hf Hf Hf Hf Hf O O O Hf O O O O Hf O Hf O O O O O O O O O O O O O Hf O Hf Hf O Hf Hf O O O O Hf Hf O O O Hf O O Hf O Hf Hf Hf O O O Hf O O O O Hf O O Ge Ta Ta O O Ge O O Ge O O O O O Ge Ge O O O O O O Ge O O", "tags": "1110101001101010110001001000111010000111111011110110101010000101001110101111211111112121212222212212122212221221222111112111222111222211221221211111111111111111111111111", "positions_angstrom": [[9.654, 5.62, 19.716], [7.066, 9.908, 10.511], [1.084, 8.789, 12.576], [6.634, 8.382, 7.745], [6.491, 1.496, 12.614], [3.826, 2.789, 9.06], [8.576, 0.014, 10.417], [9.465, 2.589, 8.512], [0.504, 2.255, 8.049], [10.199, 8.662, 13.412], [0.667, 8.424, 11.02], [0.215, 10.23, 8.006], [7.096, 8.936, 11.821], [9.564, 5.928, 6.325], [5.739, 0.35, 10.582], [0.152, 10.073, 6.371], [10.216, 3.933, 12.414], [6.322, 4.576, 12.045], [8.408, 1.641, 6.076], [4.251, 2.934, 7.52], [5.741, 6.997, 7.746], [4.31, 10.51, 12.891], [5.97, 5.375, 7.667], [7.142, 5.053, 6.604], [6.264, 6.745, 10.857], [5.689, 0.572, 6.338], [8.088, 7.968, 7.201], [10.138, 7.206, 8.636], [9.777, 1.029, 10.788], [2.228, 7.753, 13.044], [5.855, 5.208, 10.596], [8.391, 1.663, 7.71], [3.53, 3.389, 10.521], [6.766, 9.087, 9.187], [2.854, 0.858, 6.383], [1.548, 0.157, 5.711], [4.211, 0.313, 5.668], [0.806, 0.754, 10.21], [10.324, 7.221, 10.245], [4.326, 6.142, 13.022], [4.267, 4.84, 10.553], [8.776, 7.34, 10.609], [1.96, 3.631, 10.87], [4.683, 4.481, 7.221], [2.821, 6.355, 13.58], [3.026, 0.186, 13.883], [4.495, 6.177, 17.534], [9.32, 2.429, 10.101], [3.076, 2.492, 6.458], [5.511, 5.094, 13.387], [0.488, 5.828, 10.762], [6.43, 4.784, 9.103], [1.885, 5.182, 12.982], [9.149, 4.119, 8.116], [7.55, 7.397, 11.619], [2.651, 0.53, 7.994], [1.753, 10.241, 12.961], [9.586, 7.378, 7.102], [9.504, 0.503, 5.677], [8.792, 3.213, 5.677], [6.974, 1.133, 5.487], [4.15, 2.284, 11.536], [6.045, 9.573, 6.832], [5.117, 1.04, 11.904], [5.433, 1.809, 7.374], [8.686, 4.574, 6.622], [8.229, 2.464, 14.185], [7.152, 1.233, 14.054], [1.016, 4.651, 11.735], [1.196, 0.878, 8.627], [9.862, 1.168, 12.384], [10.424, 8.464, 6.205], [8.256, 2.814, 20.995], [2.86, 2.428, 19.157], [1.243, 2.569, 21.118], [8.209, 6.928, 19.066], [9.995, 1.292, 22.903], [3.061, 3.764, 20.645], [4.814, 7.983, 21.066], [6.793, 5.782, 19.976], [4.701, 1.437, 19.05], [10.159, 3.945, 20.625], [9.957, 9.304, 20.56], [6.511, 9.498, 20.558], [6.495, 5.071, 24.292], [1.647, 5.768, 17.651], [4.746, 9.023, 24.656], [4.77, 2.553, 21.103], [4.746, 7.655, 23.186], [2.977, 7.554, 19.311], [2.991, 3.821, 22.706], [6.495, 6.539, 22.897], [9.998, 3.821, 22.709], [9.994, 5.07, 24.295], [2.993, 1.292, 22.901], [8.435, 1.519, 19.232], [4.742, 3.774, 24.656], [1.248, 9.02, 24.658], [6.498, 8.193, 18.99], [9.994, 6.54, 22.902], [6.342, 5.819, 14.576], [1.247, 3.773, 24.668], [1.244, 0.963, 24.718], [8.245, 0.966, 24.717], [10.053, 10.143, 15.843], [8.241, 6.218, 24.715], [6.502, 3.819, 22.709], [4.746, 0.964, 24.71], [1.476, 5.033, 20.467], [4.745, 2.405, 23.185], [6.502, 9.068, 22.703], [1.203, 1.285, 19.343], [1.244, 7.655, 23.183], [1.244, 6.216, 24.716], [8.246, 7.657, 23.184], [1.057, 6.649, 19.314], [0.358, 2.288, 14.757], [10.012, 8.01, 18.929], [9.966, 0.198, 18.969], [1.138, 7.874, 21.049], [9.995, 10.317, 24.289], [2.984, 9.122, 20.566], [2.705, 10.239, 18.526], [4.457, 5.142, 20.459], [2.997, 6.541, 22.901], [6.497, 10.32, 24.288], [9.997, 9.069, 22.702], [4.195, 1.254, 17.02], [6.381, 3.892, 20.376], [8.267, 7.992, 20.973], [1.244, 2.408, 23.192], [8.247, 2.409, 23.19], [2.994, 10.316, 24.288], [8.25, 3.775, 24.667], [8.284, 0.05, 20.802], [2.806, 6.367, 15.185], [2.994, 5.069, 24.293], [6.498, 1.291, 22.898], [6.608, 0.642, 19.029], [4.747, 6.217, 24.718], [8.248, 9.023, 24.659], [4.954, 6.749, 19.36], [2.994, 9.068, 22.701], [4.602, 10.399, 20.467], [3.096, 5.568, 16.707], [4.576, 2.678, 15.484], [7.896, 4.016, 16.839], [3.408, 3.873, 16.387], [5.985, 1.349, 15.135], [10.274, 1.358, 16.117], [8.836, 4.878, 15.264], [7.79, 3.477, 18.709], [2.757, 0.251, 16.825], [3.186, 1.681, 14.516], [1.32, 10.366, 20.758], [5.378, 3.216, 18.834], [8.463, 7.8, 15.433], [7.867, 10.288, 14.156], [8.028, 6.291, 14.62], [9.135, 9.228, 14.663], [2.868, 9.83, 15.337], [8.918, 2.116, 16.932], [1.285, 1.277, 17.078], [8.171, 6.68, 12.922], [10.266, 2.709, 19.113], [4.842, 3.754, 13.981], [9.795, 2.586, 13.404], [7.816, 5.799, 17.45], [6.227, 3.609, 16.309]]}, "run_times": ["melt and quench of 2 cells with the learned potential PET-MAD, 64 runs (169 atoms): 2,138 to 6,758 s each on 4 vCPUs (AMD EPYC, Intel Xeon).", "r²SCAN relaxation, 127 runs (169 atoms): 109 to 902 s each on 16 vCPUs (AMD EPYC, Intel Xeon).", "HSE06 single point, 4 runs (169 atoms): 449 to 876 s each on 16 vCPUs (AMD EPYC, Intel Xeon)."]}